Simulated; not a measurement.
{"formula": "TiMnAs", "space_group": "P-62m", "property": "orbital make-up of the electronic states", "method": {"name": "r²SCAN, with Löwdin's projections of the states", "program": "our DFT code", "known_error": "In our tests on 61 crystals, our DFT code and VASP agreed within 0.05 eV on a centre and 1 point on a share nine times in ten, but another choice of orbitals often changes a share by 10 to 60% of itself, and typically moves a centre by 0.1 eV, or by 0.3 for an early metal's d and 0.7 for a metal's p."}, "notes": ["Our DFT code projects the states on free atoms' orbitals, made orthogonal by Löwdin's method, and our own script averages over energy, so counts and shares are approximate.", "A shell's centre is the mean energy of the middle 80% of its filled states, over all its element's atoms, and its marks are the means around their 10% and 90% points. Its count includes its share of the bonds, so a formally empty shell has one too.", "Energies are from the Fermi level, and states are counted down to −12 eV, or −17 for Ti 3d, As 4s and As 4p. A shell may have gaps between its marks, so its centre is a mean and needn't be a level. Weight in a distant band can pull a mark far out, and the centre too.", "Densities of states are of both spins, and are converged to about 5%, except beside narrow peaks and in dips. Those at the Fermi level are averaged over about 0.1 eV, so beside a steep edge they take in its tail.", "The rest of the states lies in shells that aren't named, such as most elements' outer s, or in no orbital, as between the atoms. Most metals' empty p shells aren't projected on, so their neighbours' counts and shares take in part of that weight.", "The remaining notes are on the crystal's structure and ground state.", "r²SCAN can give a metal moments that are too large, or that the real one lacks, and can choose the wrong order.", "r²SCAN's large moments on Mn made several metals' volumes over 5% too large in our tests."], "caution": "The crystal's structure or ground state is in some doubt; see the notes after the results.", "values": {"filled_shells": {"Ti 3d": {"electrons_per_atom": 3.1, "centre_eV": -1.95, "lower_mark_eV": -5.7, "upper_mark_eV": -0.3}, "Mn 3d": {"electrons_per_atom": 5.8, "centre_eV": -2.48, "lower_mark_eV": -4.7, "upper_mark_eV": -0.6}, "As 4s": {"electrons_per_atom": 1.5, "centre_eV": -12.48, "lower_mark_eV": -13.2, "upper_mark_eV": -10.0}, "As 4p": {"electrons_per_atom": 4.0, "centre_eV": -4.69, "lower_mark_eV": -6.5, "upper_mark_eV": -2.2}}, "states_at_the_fermi_level_per_eV_per_atom": 0.52, "mean_states_per_eV_per_atom_in_ranges_from_the_fermi_level": {"−1.5 to 0 eV": 0.75, "−0.3 to 0 eV": 0.69, "0 to 0.3 eV": 0.46, "0 to 1.5 eV": 0.69}, "shares_at_the_fermi_level_percent": {"Ti 3d": 50, "Mn 3d": 39, "As 4p": 4, "the rest": 8}, "states_at_the_fermi_level_per_eV_per_atom_of_its_element": {"Ti 3d": 0.77, "Mn 3d": 0.6, "As 4s": 0.006, "As 4p": 0.058}}, "structure": {"cell": {"a": 6.561, "c": 3.543}, "sites": [["Ti", "3f", 0.4104, 0, 0], ["Mn", "3g", 0.7452, 0, 0.5], ["As", "1a", 0, 0, 0], ["As", "2d", "1/3", "2/3", 0.5]], "relaxed_in": "r²SCAN", "starting_structure": "a calculated one from the Materials Project"}, "ground_state": {"method": "r²SCAN", "program": "our DFT code", "energy_above_hull_meV_per_atom": 25, "magnetic_order": "ferrimagnetic", "kind_of_order_is_decided_in_this_method": false}, "notes_on_the_results": {"notes": ["Within 1.5 eV of the Fermi level the density of states, per eV and atom and averaged over about 0.1 eV, is highest (1.19) at the upper end of that range. Within 1.5 eV of the Fermi level it is lowest (0.38) at +0.50 eV.", "The remaining notes are on the crystal's structure and ground state.", "The crystal lies 25 meV per atom above another structure of this formula, one built by analogy with a form of TiNiAs, in space group Pnma.", "The magnetic order is undecided, since the lowest states are too close to rank with confidence.", "In its magnetic order, a distortion strains the crystal by up to 0.3% and shifts atoms by up to 0.03 Å, which is averaged out in the structure that is given."]}, "run_times": {"this_property": ["Our DFT code, r²SCAN single point with density of states (9 atoms, 360 k-points, 2,736-point k-mesh for the density of states, spin-polarised): 1.7 min on 16 vCPUs (AMD EPYC)."]}}